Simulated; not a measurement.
{"formula": "PdBi2", "space_group": "C2/m", "property": "surface energy and work function", "of": {"face": "(0 1 0)", "termination": "PdBi2, with PdBi2 at 2.15 Å beneath it as cut"}, "method": {"name": "r²SCAN on a slab", "program": "dft", "known_error": "In our r²SCAN tests, work functions were 0.2 eV too low on average and up to 0.7 (37 faces of 16 crystals), and five elements' mean surface energies within 21% of measurement; compounds' are untested."}, "notes": ["The surface stress is rough: in our test on one face of a metal, it went from 0.8 to 1.9 N/m with the mesh and the thickness.", "The cut breaks 11.2 Pd–Bi (2.86 Å) and 2.8 Pd–Pd (2.88 Å) bonds per nm², for the two new faces together.", "The slab is bare and stoichiometric. A learned potential (PET-OMat) chose its cut and starting positions, from which r²SCAN relaxed it. A reconstruction may have been missed, and no other thickness was tried.", "The values leave out spin–orbit coupling.", "The remaining notes are on the crystal's structure and ground state.", "A real form can lie above another if it is made at high pressure or temperature. DFT can also misrank two forms, as r²SCAN puts rutile above anatase, and hcp Co above bcc."], "values": {"surface_energy_J_per_m2": 0.65, "work_function_eV": 4.27, "tensile_surface_stress_averaged_over_directions_N_per_m": 0.8, "outer_atoms_move_out_from_slab_middle_A": {"Pd": -0.21, "Bi": {"least": -0.02, "greatest": 0.26}}}, "structure": {"cell": {"a": 12.878, "b": 4.298, "c": 5.719, "beta": 103.34}, "sites": [["Pd", "4i", 0.2221, 0, 0.33], ["Bi", "4i", 0.1607, 0, 0.8148], ["Bi", "4i", 0.4269, 0, 0.7054]], "relaxed_in": "r²SCAN", "starting_structure": "a measured one from the Crystallography Open Database", "slab": {"atoms": 30, "thickness_A": 10.7, "surface_cell": {"a": 5.72, "b": 12.83, "gamma": 77.6}}}, "ground_state": {"method": "r²SCAN", "program": "dft", "energy_above_hull_meV_per_atom": 18, "magnetic_order": "none"}, "notes_on_the_results": {"notes": ["Another cut of this face gives 0.69 J/m².", "The remaining notes are on the crystal's structure and ground state.", "The crystal lies 18 meV per atom above another structure of this formula, one from Alexandria in space group Fm-3m."]}, "run_times": {"this_property": ["The learned potential PET-OMat, first guess at the structure, which DFT may not use (6 atoms): 8 s on 4 vCPUs (AMD EPYC).", "The learned potential PET-OMat, screening and relaxations of candidate slabs, 3 runs (at most 112 atoms): from 32 s (1 face) to 99 s (14 faces) on 16 vCPUs, summing to 2.8 min.", "r²SCAN relaxation in a fixed cell (18 atoms, 63 k-points, cell with vacuum, 6 steps): 2.8 min on 4 vCPUs (Intel Xeon Platinum 8488C).", "r²SCAN relaxation in a fixed cell, 3 runs (cell with vacuum): from 33 s (18 atoms, 81 k-points, 6 steps) to 64 s (30 atoms, 21 k-points, 7 steps) on 16 vCPUs (AMD EPYC), summing to 2.6 min.", "r²SCAN single point, 5 runs: from 30 s (18 atoms, 130 k-points, cell with vacuum) to 81 s (30 atoms, 50 k-points, cell with vacuum) on 16 vCPUs, summing to 4.6 min.", "r²SCAN single point, 2 runs (6 atoms): 45 s (1,248 k-points) and 85 s (1,430 k-points) on 4 vCPUs.", "Together these used 3.0 vCPU-hours.", "These runs were for 4 cuts of its faces together."]}}